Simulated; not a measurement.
{"material": "amorphous Al₂O₃ on In₂AsP", "family": "amorphous insulators on silicon, germanium and other cubic channels", "design": {"channel": "In2AsP", "host": "Al", "guest": null, "share": 0.4, "nitrogen": 0}, "what": "one periodic stack of amorphous Al₂O₃ and In₂AsP(001), with two interfaces", "formula": "Al70In48As20O117P20", "method": "A stack is periodic, with two abrupt interfaces on In₂AsP(001), and has no native oxide, interlayer, hydrogen or fixed charge. Both of the channel's faces end in In. The insulator has just enough extra anions to take the electrons of the faces' cut bonds. The channel is an unstrained, ordered cell of eight atoms, and not a random alloy. The insulator was melted and quenched between the faces by the learned potential PET-MAD, with every mass set to 25 u, under restraints that keep the channel whole, its back bonds free of anions, the anions apart and the film unpolarised. Then r²SCAN relaxed it for up to about eight steps at one k-point, with the channel's inner planes held, and lined up the two sides by the potentials at their atoms. The insulator's edges are medians over 6 cells of the glass alone, which PET-MAD quenched and r²SCAN relaxed. They are from PBE0 with 1/ε∞ of exact exchange, in one snapshot of PET-MAD's zero-point and 300 K vibrations. The channel's edges are HSE06's at r²SCAN's lattice, with the valence edge raised as spin–orbit coupling raises r²SCAN's. The code is our DFT code, but for the channel's lattice and spin–orbit shift and the glass's ε∞, which are VASP's.", "check_against_measurements": {"summary": "This method failed its check, against internal photoemission from one group on 12 channels and photoemission from seven groups on silicon. Between channels, a change in the insulator's conduction edge over the channel's valence edge was 0.68 eV off (root mean square), where 0.5 was allowed and predicting no change gives 0.70. A change of insulator was 0.69 eV off for electrons, against 0.64, and 0.87 for holes, against 0.92. Without silica, both were about twice as far off as predicting no change. Against internal photoemission, the conduction edges of insulators other than silica lay 0.5 eV too low on silicon, on average, and 0.5 eV too high on germanium. Barriers for holes were 0.7 eV too high on average, and Al₂O₃'s and HfO₂'s on silicon 0.9 to 2.3 eV too high. Nine of the alloy channels weren't compared, SiGe among them. The channel's gap, which the barrier for electrons subtracts, is unchecked, as are the density, the permittivity and the bonds.", "properties": {}}, "caveats": ["The potential feels no long-range field, and it sets where the ions near the interface end up, and so the interface's dipole. Melting eight pairs again in r²SCAN moved their mean barriers by up to 0.7 eV, and the standard errors leave that out.", "A stack has a gap if r²SCAN gives it over 0.3 eV at its one k-point. The others are averaged in, and the mean is unsound if they are the majority.", "By our own rule, a cell is partly crystallised if its cations' strongest Bragg peak is over half a perfect crystal's. Glassy ones have 0.15 to 0.4 of it, and some lie between.", "The hybrid's gaps of these glasses can miss those of real films by about 2 eV either way. Silica's is 9.9 eV against a measured 8.9 (Afanas'ev and Stesmans, 2000)."], "this_stack": {"electron_barrier_ev": 3.642, "hole_barrier_ev": 2.865, "r2scan_gap_at_one_k_point_ev": 1.534}, "mean_of_all_stacks": {"electron_barrier_ev": 3.245, "hole_barrier_ev": 3.261, "percent_with_a_gap": 100.0}, "partly_crystallised": false, "strongest_bragg_peak_of_the_cations": 0.145, "mean_atom_of_the_channel_faces": {"bonds_to_insulator_anions": 2.375, "bonds_to_insulator_cations": 0.625, "bonds_along_the_face": 0.0, "share_with_under_four_bonds": 0.0}, "largest_force_left_ev_angstrom": 0.079, "quench_ps": 13.8, "structure_from_learned_potential": {"lattice_angstrom": [[12.012, 0.0, 0.0], [0.0, 12.012, 0.0], [0.0, 0.0, 31.919]], "sites_fractional": [["In", 0.0017, 0.9816, 0.466], ["In", 0.2313, 0.2392, 0.482], ["In", 0.9768, 0.4508, 0.4687], ["In", 0.2618, 0.7703, 0.4597], ["In", 0.5082, 0.0063, 0.4639], ["In", 0.7332, 0.2358, 0.4605], ["In", 0.5213, 0.5184, 0.4677], ["In", 0.7473, 0.756, 0.4677], ["P", 0.1277, 0.3625, 0.4247], ["As", 0.3707, 0.1404, 0.4273], ["P", 0.1221, 0.8724, 0.4171], ["As", 0.3773, 0.6238, 0.4206], ["P", 0.6259, 0.3811, 0.4214], ["As", 0.8766, 0.1146, 0.4196], ["P", 0.6239, 0.8726, 0.4201], ["As", 0.877, 0.6159, 0.4279], ["In", 0.0041, 0.2464, 0.3758], ["In", 0.2503, 0.0082, 0.377], ["In", 0.9987, 0.7422, 0.3755], ["In", 0.2418, 0.4948, 0.3772], ["In", 0.5014, 0.2532, 0.3766], ["In", 0.7446, 0.9969, 0.3744], ["In", 0.5028, 0.7497, 0.3742], ["In", 0.7491, 0.5024, 0.3754], ["P", 0.125, 0.125, 0.3293], ["As", 0.375, 0.375, 0.3293], ["P", 0.125, 0.625, 0.3293], ["As", 0.375, 0.875, 0.3293], ["P", 0.625, 0.125, 0.3293], ["As", 0.875, 0.375, 0.3293], ["P", 0.625, 0.625, 0.3293], ["As", 0.875, 0.875, 0.3293], ["In", 0.004, 0.0, 0.2822], ["In", 0.246, 0.25, 0.2822], ["In", 0.004, 0.5, 0.2822], ["In", 0.246, 0.75, 0.2822], ["In", 0.504, 0.0, 0.2822], ["In", 0.746, 0.25, 0.2822], ["In", 0.504, 0.5, 0.2822], ["In", 0.746, 0.75, 0.2822], ["P", 0.125, 0.375, 0.2352], ["As", 0.375, 0.125, 0.2352], ["P", 0.125, 0.875, 0.2352], ["As", 0.375, 0.625, 0.2352], ["P", 0.625, 0.375, 0.2352], ["As", 0.875, 0.125, 0.2352], ["P", 0.625, 0.875, 0.2352], ["As", 0.875, 0.625, 0.2352], ["In", 0.004, 0.25, 0.1882], ["In", 0.246, 0.0, 0.1882], ["In", 0.004, 0.75, 0.1882], ["In", 0.246, 0.5, 0.1882], ["In", 0.504, 0.25, 0.1882], ["In", 0.746, 0.0, 0.1882], ["In", 0.504, 0.75, 0.1882], ["In", 0.746, 0.5, 0.1882], ["P", 0.125, 0.125, 0.1411], ["As", 0.375, 0.375, 0.1411], ["P", 0.125, 0.625, 0.1411], ["As", 0.375, 0.875, 0.1411], ["P", 0.625, 0.125, 0.1411], ["As", 0.875, 0.375, 0.1411], ["P", 0.625, 0.625, 0.1411], ["As", 0.875, 0.875, 0.1411], ["In", 0.9986, 0.0024, 0.0956], ["In", 0.25, 0.2496, 0.0937], ["In", 0.9995, 0.5068, 0.0965], ["In", 0.2428, 0.7548, 0.0924], ["In", 0.5045, 0.0027, 0.0927], ["In", 0.7356, 0.255, 0.0931], ["In", 0.5086, 0.4976, 0.0937], ["In", 0.7515, 0.7472, 0.0936], ["P", 0.1281, 0.3906, 0.0529], ["As", 0.3823, 0.1347, 0.0434], ["P", 0.1153, 0.8821, 0.0478], ["As", 0.3811, 0.6244, 0.0469], ["P", 0.6231, 0.3813, 0.0395], ["As", 0.8484, 0.1095, 0.0505], ["P", 0.6292, 0.8729, 0.0483], ["As", 0.8848, 0.6302, 0.0438], ["In", 0.0061, 0.2386, 0.0272], ["In", 0.2406, 0.0074, 0.0027], ["In", 0.0026, 0.7642, 0.9915], ["In", 0.2258, 0.5343, 0.0003], ["In", 0.459, 0.2992, 0.9948], ["In", 0.7304, 0.9843, 0.991], ["In", 0.5286, 0.73, 0.002], ["In", 0.7624, 0.5021, 0.9953], ["Al", 0.8344, 0.2382, 0.6647], ["O", 0.0635, 0.4879, 0.525], ["Al", 0.4194, 0.4244, 0.804], ["Al", 0.423, 0.6893, 0.6736], ["Al", 0.3503, 0.4263, 0.546], ["Al", 0.7955, 0.5987, 0.7746], ["Al", 0.6729, 0.7089, 0.9247], ["O", 0.2671, 0.5547, 0.5611], ["O", 0.6243, 0.6657, 0.8751], ["Al", 0.5675, 0.6719, 0.5492], ["O", 0.2531, 0.1173, 0.7877], ["O", 0.8514, 0.3888, 0.6495], ["O", 0.7094, 0.8402, 0.6511], ["O", 0.0488, 0.6974, 0.5691], ["Al", 0.0976, 0.1198, 0.8046], ["O", 0.2334, 0.6779, 0.7691], ["O", 0.8171, 0.0339, 0.8842], ["O", 0.6674, 0.6011, 0.7455], ["O", 0.1985, 0.9159, 0.9431], ["O", 0.5934, 0.0138, 0.6817], ["Al", 0.5988, 0.1612, 0.9187], ["O", 0.4138, 0.9604, 0.8113], ["Al", 0.5734, 0.3333, 0.7311], ["Al", 0.8728, 0.9384, 0.5412], ["Al", 0.9184, 0.6915, 0.5935], ["O", 0.6463, 0.3395, 0.7779], ["O", 0.3815, 0.0381, 0.7241], ["O", 0.4755, 0.5071, 0.9015], ["Al", 0.8709, 0.8084, 0.7672], ["O", 0.0834, 0.7663, 0.7021], ["O", 0.1297, 0.4801, 0.9475], ["Al", 0.499, 0.601, 0.8623], ["Al", 0.0339, 0.8416, 0.6558], ["O", 0.4827, 0.5604, 0.5702], ["Al", 0.6209, 0.0683, 0.5441], ["Al", 0.7173, 0.5103, 0.7048], ["O", 0.1222, 0.2721, 0.9187], ["O", 0.4231, 0.9259, 0.8941], ["O", 0.9544, 0.2028, 0.6376], ["Al", 0.0557, 0.0977, 0.5427], ["O", 0.0347, 0.9297, 0.5378], ["O", 0.2938, 0.2345, 0.7164], ["Al", 0.5295, 0.0692, 0.7348], ["Al", 0.6646, 0.895, 0.7038], ["Al", 0.3701, 0.6514, 0.7972], ["O", 0.9349, 0.1163, 0.807], ["Al", 0.9364, 0.7293, 0.8914], ["Al", 0.004, 0.4044, 0.6548], ["O", 0.4963, 0.2669, 0.9319], ["O", 0.3163, 0.3875, 0.9755], ["O", 0.3234, 0.1244, 0.8717], ["O", 0.0825, 0.4181, 0.6106], ["Al", 0.4535, 0.3687, 0.894], ["O", 0.2113, 0.893, 0.7675], ["O", 0.1748, 0.7046, 0.9875], ["O", 0.3952, 0.4468, 0.6564], ["O", 0.9998, 0.8581, 0.8955], ["Al", 0.8441, 0.1416, 0.8498], ["O", 0.3981, 0.7054, 0.8477], ["O", 0.1246, 0.1026, 0.4941], ["Al", 0.9115, 0.9656, 0.9149], ["Al", 0.0501, 0.097, 0.6408], ["O", 0.907, 0.0864, 0.5317], ["O", 0.627, 0.6449, 0.5003], ["O", 0.9086, 0.2492, 0.8827], ["O", 0.2998, 0.5183, 0.8077], ["O", 0.6203, 0.8744, 0.8379], ["O", 0.3218, 0.3099, 0.8066], ["O", 0.4326, 0.3585, 0.5848], ["O", 0.014, 0.4474, 0.8751], ["Al", 0.3548, 0.2195, 0.7666], ["O", 0.3104, 0.7915, 0.6925], ["Al", 0.2243, 0.3721, 0.933], ["O", 0.8244, 0.4697, 0.7392], ["Al", 0.7745, 0.4916, 0.6204], ["Al", 0.5893, 0.2325, 0.8206], ["O", 0.2316, 0.3373, 0.5375], ["O", 0.7815, 0.7272, 0.8039], ["O", 0.9215, 0.3222, 0.7778], ["O", 0.0692, 0.1561, 0.7503], ["O", 0.1203, 0.0769, 0.5913], ["O", 0.8956, 0.6741, 0.7424], ["O", 0.9983, 0.5224, 0.6914], ["Al", 0.4284, 0.2145, 0.5921], ["O", 0.1118, 0.0043, 0.8387], ["O", 0.5273, 0.6119, 0.6443], ["O", 0.7012, 0.2112, 0.6408], ["O", 0.5108, 0.9748, 0.5333], ["O", 0.6232, 0.4126, 0.6912], ["O", 0.763, 0.2607, 0.555], ["Al", 0.3146, 0.9941, 0.772], ["Al", 0.2782, 0.8455, 0.6416], ["O", 0.9951, 0.9753, 0.6593], ["O", 0.4699, 0.7559, 0.7751], ["O", 0.5818, 0.0387, 0.9518], ["Al", 0.2706, 0.796, 0.9624], ["O", 0.943, 0.7264, 0.6472], ["Al", 0.5316, 0.878, 0.7966], ["O", 0.4379, 0.7491, 0.5434], ["O", 0.1915, 0.7319, 0.5184], ["O", 0.7169, 0.2305, 0.9342], ["O", 0.0493, 0.5028, 0.7821], ["O", 0.8263, 0.4963, 0.8164], ["O", 0.788, 0.8746, 0.7314], ["Al", 0.5022, 0.4724, 0.6204], ["O", 0.4973, 0.5551, 0.8081], ["O", 0.7265, 0.9783, 0.5651], ["Al", 0.1364, 0.6066, 0.5415], ["O", 0.5872, 0.9454, 0.7533], ["Al", 0.8457, 0.2867, 0.932], ["O", 0.7421, 0.5943, 0.6603], ["O", 0.4097, 0.4239, 0.4973], ["Al", 0.4344, 0.0425, 0.8586], ["Al", 0.5803, 0.1458, 0.6609], ["O", 0.388, 0.882, 0.9837], ["Al", 0.1926, 0.5323, 0.7707], ["O", 0.2265, 0.4674, 0.7249], ["Al", 0.1308, 0.8293, 0.5593], ["Al", 0.6695, 0.2804, 0.593], ["Al", 0.9727, 0.6624, 0.6964], ["O", 0.7914, 0.7641, 0.8959], ["O", 0.0256, 0.2515, 0.5486], ["Al", 0.2607, 0.0357, 0.5894], ["Al", 0.9723, 0.4298, 0.7392], ["O", 0.4222, 0.6, 0.7198], ["O", 0.4405, 0.382, 0.7483], ["O", 0.5613, 0.7601, 0.6958], ["O", 0.8704, 0.433, 0.9457], ["Al", 0.708, 0.7678, 0.8479], ["O", 0.3049, 0.3515, 0.8883], ["O", 0.3074, 0.9896, 0.64], ["Al", 0.8874, 0.2366, 0.5333], ["O", 0.2052, 0.8367, 0.8599], ["O", 0.0375, 0.0492, 0.9162], ["O", 0.4926, 0.1614, 0.7825], ["O", 0.4357, 0.1693, 0.6454], ["Al", 0.6429, 0.7036, 0.6481], ["Al", 0.3956, 0.8865, 0.5317], ["O", 0.1711, 0.1412, 0.6688], ["O", 0.1236, 0.2411, 0.8367], ["Al", 0.1452, 0.2307, 0.712], ["O", 0.9647, 0.651, 0.9379], ["O", 0.3433, 0.7252, 0.926], ["O", 0.8719, 0.911, 0.9648], ["O", 0.8528, 0.8819, 0.4906], ["O", 0.8748, 0.319, 0.4874], ["O", 0.3684, 0.8941, 0.4784], ["O", 0.9804, 0.6547, 0.8498], ["Al", 0.1006, 0.3718, 0.5606], ["Al", 0.9241, 0.1844, 0.7569], ["Al", 0.0626, 0.1619, 0.9468], ["O", 0.0404, 0.3306, 0.7029], ["Al", 0.1194, 0.873, 0.8132], ["O", 0.8321, 0.1914, 0.7159], ["Al", 0.0396, 0.3032, 0.8734], ["O", 0.5593, 0.1274, 0.8654], ["Al", 0.3382, 0.8018, 0.8804], ["Al", 0.3629, 0.4602, 0.7081], ["O", 0.5068, 0.343, 0.8429], ["Al", 0.2069, 0.7798, 0.7317], ["O", 0.5687, 0.175, 0.5788], ["Al", 0.7269, 0.8591, 0.5978], ["O", 0.9949, 0.8451, 0.7901], ["O", 0.6458, 0.4231, 0.6054], ["Al", 0.5414, 0.668, 0.7411], ["O", 0.3354, 0.1362, 0.5648], ["Al", 0.1273, 0.9419, 0.8923], ["Al", 0.321, 0.1128, 0.6779], ["O", 0.3548, 0.7289, 0.6228], ["O", 0.133, 0.1431, 0.9936], ["O", 0.2705, 0.9081, 0.5607], ["O", 0.8461, 0.5709, 0.5851], ["Al", 0.4892, 0.9215, 0.9433], ["O", 0.9404, 0.2233, 0.966], ["O", 0.5869, 0.813, 0.9467], ["O", 0.1449, 0.8347, 0.6187], ["O", 0.5616, 0.2, 0.7113], ["Al", 0.7847, 0.3592, 0.7947], ["Al", 0.9701, 0.525, 0.8298], ["O", 0.8593, 0.8228, 0.5779], ["Al", 0.9949, 0.5087, 0.9277], ["O", 0.6645, 0.6252, 0.9693], ["Al", 0.2694, 0.2433, 0.8508], ["Al", 0.368, 0.653, 0.5765], ["O", 0.6379, 0.1166, 0.4922], ["O", 0.6435, 0.7383, 0.5885], ["O", 0.7415, 0.2325, 0.8284]]}, "structure_after_r2scan": {"lattice_angstrom": [[12.012, 0.0, 0.0], [0.0, 12.012, 0.0], [0.0, 0.0, 31.919]], "sites_fractional": [["In", 0.0032, 0.9781, 0.4676], ["In", 0.2345, 0.2355, 0.4832], ["In", 0.98, 0.4474, 0.4699], ["In", 0.2629, 0.7679, 0.4598], ["In", 0.5103, 0.0023, 0.4647], ["In", 0.7354, 0.2338, 0.4631], ["In", 0.5237, 0.5144, 0.4684], ["In", 0.7492, 0.7542, 0.4684], ["P", 0.1302, 0.3593, 0.4253], ["As", 0.3728, 0.1378, 0.4282], ["P", 0.1232, 0.8718, 0.4172], ["As", 0.3785, 0.6199, 0.4214], ["P", 0.6294, 0.3783, 0.422], ["As", 0.8777, 0.1124, 0.4212], ["P", 0.6259, 0.8699, 0.4204], ["As", 0.88, 0.6138, 0.429], ["In", 0.0032, 0.2454, 0.3767], ["In", 0.2513, 0.0084, 0.3774], ["In", 0.9984, 0.7415, 0.3759], ["In", 0.2416, 0.4939, 0.3776], ["In", 0.5016, 0.2526, 0.3772], ["In", 0.7453, 0.9973, 0.3749], ["In", 0.5017, 0.7482, 0.3749], ["In", 0.7505, 0.503, 0.376], ["P", 0.125, 0.125, 0.3293], ["As", 0.375, 0.375, 0.3293], ["P", 0.125, 0.625, 0.3293], ["As", 0.375, 0.875, 0.3293], ["P", 0.625, 0.125, 0.3293], ["As", 0.875, 0.375, 0.3293], ["P", 0.625, 0.625, 0.3293], ["As", 0.875, 0.875, 0.3293], ["In", 0.004, 0.0, 0.2822], ["In", 0.246, 0.25, 0.2822], ["In", 0.004, 0.5, 0.2822], ["In", 0.246, 0.75, 0.2822], ["In", 0.504, 0.0, 0.2822], ["In", 0.746, 0.25, 0.2822], ["In", 0.504, 0.5, 0.2822], ["In", 0.746, 0.75, 0.2822], ["P", 0.125, 0.375, 0.2352], ["As", 0.375, 0.125, 0.2352], ["P", 0.125, 0.875, 0.2352], ["As", 0.375, 0.625, 0.2352], ["P", 0.625, 0.375, 0.2352], ["As", 0.875, 0.125, 0.2352], ["P", 0.625, 0.875, 0.2352], ["As", 0.875, 0.625, 0.2352], ["In", 0.004, 0.25, 0.1882], ["In", 0.246, 0.0, 0.1882], ["In", 0.004, 0.75, 0.1882], ["In", 0.246, 0.5, 0.1882], ["In", 0.504, 0.25, 0.1882], ["In", 0.746, 0.0, 0.1882], ["In", 0.504, 0.75, 0.1882], ["In", 0.746, 0.5, 0.1882], ["P", 0.125, 0.125, 0.1411], ["As", 0.375, 0.375, 0.1411], ["P", 0.125, 0.625, 0.1411], ["As", 0.375, 0.875, 0.1411], ["P", 0.625, 0.125, 0.1411], ["As", 0.875, 0.375, 0.1411], ["P", 0.625, 0.625, 0.1411], ["As", 0.875, 0.875, 0.1411], ["In", 0.9989, 0.0017, 0.0952], ["In", 0.2491, 0.2496, 0.0936], ["In", 0.9985, 0.508, 0.0963], ["In", 0.2429, 0.754, 0.0926], ["In", 0.5037, 0.0029, 0.0926], ["In", 0.7359, 0.2548, 0.0933], ["In", 0.5083, 0.4982, 0.0933], ["In", 0.7516, 0.7464, 0.0937], ["P", 0.1266, 0.3904, 0.0528], ["As", 0.3809, 0.1337, 0.0431], ["P", 0.1148, 0.88, 0.0479], ["As", 0.3791, 0.6239, 0.0467], ["P", 0.6227, 0.3801, 0.0396], ["As", 0.8454, 0.107, 0.0505], ["P", 0.6292, 0.8731, 0.0489], ["As", 0.8837, 0.6306, 0.0434], ["In", 0.0017, 0.2396, 0.0275], ["In", 0.2376, 0.0071, 0.0028], ["In", 0.0012, 0.7637, 0.9912], ["In", 0.2233, 0.5329, 0.0004], ["In", 0.4572, 0.2984, 0.9954], ["In", 0.7291, 0.9831, 0.9907], ["In", 0.5261, 0.7324, 0.0026], ["In", 0.7616, 0.501, 0.9955], ["Al", 0.8385, 0.2309, 0.665], ["O", 0.069, 0.4828, 0.5257], ["Al", 0.4194, 0.419, 0.8052], ["Al", 0.427, 0.6834, 0.6744], ["Al", 0.3556, 0.4215, 0.547], ["Al", 0.7981, 0.5937, 0.7754], ["Al", 0.6729, 0.7078, 0.9256], ["O", 0.2719, 0.5501, 0.5615], ["O", 0.6248, 0.6613, 0.8761], ["Al", 0.5717, 0.6661, 0.5499], ["O", 0.2537, 0.1129, 0.7887], ["O", 0.8573, 0.3818, 0.6499], ["O", 0.7113, 0.8344, 0.6521], ["O", 0.0526, 0.6918, 0.5697], ["Al", 0.0981, 0.1152, 0.8057], ["O", 0.2354, 0.6721, 0.7702], ["O", 0.8171, 0.0297, 0.8853], ["O", 0.6688, 0.5961, 0.7469], ["O", 0.1997, 0.9141, 0.9437], ["O", 0.5955, 0.0079, 0.6829], ["Al", 0.5967, 0.1591, 0.9195], ["O", 0.4139, 0.9558, 0.8124], ["Al", 0.5748, 0.3282, 0.7324], ["Al", 0.8762, 0.9336, 0.5427], ["Al", 0.9226, 0.685, 0.5946], ["O", 0.6475, 0.3354, 0.779], ["O", 0.3832, 0.0335, 0.7253], ["O", 0.476, 0.5023, 0.9029], ["Al", 0.8723, 0.8041, 0.7682], ["O", 0.0873, 0.7602, 0.7033], ["O", 0.1277, 0.4774, 0.9477], ["Al", 0.4994, 0.5959, 0.8638], ["Al", 0.0391, 0.8335, 0.6566], ["O", 0.4869, 0.554, 0.5707], ["Al", 0.624, 0.0615, 0.5449], ["Al", 0.7184, 0.5054, 0.7062], ["O", 0.1212, 0.2683, 0.9197], ["O", 0.4217, 0.9217, 0.8949], ["O", 0.9547, 0.1911, 0.6369], ["Al", 0.0601, 0.093, 0.5438], ["O", 0.0377, 0.9243, 0.5384], ["O", 0.2953, 0.2287, 0.7171], ["Al", 0.5313, 0.0638, 0.7362], ["Al", 0.666, 0.8893, 0.7051], ["Al", 0.3703, 0.6456, 0.799], ["O", 0.9351, 0.1122, 0.8083], ["Al", 0.9361, 0.7254, 0.8921], ["Al", 0.0094, 0.4019, 0.6561], ["O", 0.4945, 0.2638, 0.9328], ["O", 0.314, 0.3851, 0.9761], ["O", 0.3224, 0.1203, 0.8731], ["O", 0.0878, 0.4133, 0.6118], ["Al", 0.4521, 0.3647, 0.895], ["O", 0.2135, 0.8879, 0.7685], ["O", 0.173, 0.703, 0.9879], ["O", 0.3978, 0.4418, 0.6572], ["O", 0.0005, 0.8536, 0.8975], ["Al", 0.8442, 0.1376, 0.8511], ["O", 0.3978, 0.6998, 0.8494], ["O", 0.128, 0.0983, 0.4948], ["Al", 0.9117, 0.9621, 0.916], ["Al", 0.0526, 0.0883, 0.6414], ["O", 0.911, 0.0825, 0.5328], ["O", 0.6293, 0.6413, 0.5003], ["O", 0.9083, 0.2451, 0.8836], ["O", 0.2999, 0.5128, 0.809], ["O", 0.6197, 0.8681, 0.8388], ["O", 0.3214, 0.3052, 0.8074], ["O", 0.4371, 0.3525, 0.5856], ["O", 0.0145, 0.442, 0.8756], ["Al", 0.3557, 0.2152, 0.7676], ["O", 0.3139, 0.7854, 0.6935], ["Al", 0.2225, 0.3693, 0.9336], ["O", 0.8267, 0.4658, 0.7398], ["Al", 0.7787, 0.4852, 0.6218], ["Al", 0.5896, 0.2282, 0.8218], ["O", 0.2365, 0.3332, 0.5385], ["O", 0.7834, 0.7222, 0.8048], ["O", 0.9212, 0.3161, 0.7781], ["O", 0.07, 0.1499, 0.7513], ["O", 0.1243, 0.0698, 0.5921], ["O", 0.8978, 0.6702, 0.7435], ["O", 0.0022, 0.5173, 0.6928], ["Al", 0.4322, 0.2084, 0.5927], ["O", 0.112, 0.9995, 0.8396], ["O", 0.5311, 0.6066, 0.6447], ["O", 0.7041, 0.2047, 0.6413], ["O", 0.514, 0.9685, 0.5339], ["O", 0.6242, 0.408, 0.6925], ["O", 0.7664, 0.2581, 0.5552], ["Al", 0.3156, 0.9902, 0.773], ["Al", 0.2826, 0.8395, 0.6428], ["O", 0.9978, 0.9661, 0.6591], ["O", 0.4703, 0.7496, 0.7765], ["O", 0.5795, 0.0376, 0.9528], ["Al", 0.2708, 0.7935, 0.9636], ["O", 0.9482, 0.7186, 0.6481], ["Al", 0.5307, 0.8724, 0.7978], ["O", 0.4423, 0.7432, 0.544], ["O", 0.1936, 0.7273, 0.5183], ["O", 0.7149, 0.2283, 0.9347], ["O", 0.0509, 0.4962, 0.783], ["O", 0.8283, 0.4913, 0.8173], ["O", 0.789, 0.8706, 0.7328], ["Al", 0.5062, 0.4666, 0.6216], ["O", 0.4972, 0.5496, 0.8095], ["O", 0.7302, 0.9723, 0.5661], ["Al", 0.1409, 0.602, 0.5421], ["O", 0.5871, 0.9391, 0.7545], ["Al", 0.8434, 0.285, 0.9322], ["O", 0.7453, 0.5879, 0.6615], ["O", 0.4131, 0.4183, 0.4978], ["Al", 0.4332, 0.0385, 0.8596], ["Al", 0.5842, 0.1401, 0.6625], ["O", 0.3894, 0.8781, 0.9846], ["Al", 0.194, 0.5264, 0.7717], ["O", 0.2294, 0.4616, 0.7261], ["Al", 0.1344, 0.8237, 0.5599], ["Al", 0.6725, 0.2742, 0.5936], ["Al", 0.976, 0.6569, 0.6979], ["O", 0.7917, 0.7614, 0.8964], ["O", 0.0311, 0.2472, 0.5491], ["Al", 0.2646, 0.0291, 0.5901], ["Al", 0.9737, 0.4233, 0.74], ["O", 0.4251, 0.5939, 0.7204], ["O", 0.4416, 0.3761, 0.7493], ["O", 0.5638, 0.7538, 0.697], ["O", 0.8685, 0.4311, 0.9455], ["Al", 0.7084, 0.7624, 0.8485], ["O", 0.3037, 0.3479, 0.889], ["O", 0.3115, 0.9836, 0.6407], ["Al", 0.8925, 0.2329, 0.5346], ["O", 0.2049, 0.8313, 0.8609], ["O", 0.037, 0.0457, 0.9173], ["O", 0.4934, 0.1574, 0.7837], ["O", 0.4395, 0.1635, 0.6462], ["Al", 0.6463, 0.6978, 0.6492], ["Al", 0.399, 0.8798, 0.5322], ["O", 0.1726, 0.1322, 0.6702], ["O", 0.1236, 0.2364, 0.8377], ["Al", 0.1469, 0.2235, 0.7129], ["O", 0.9623, 0.6473, 0.9386], ["O", 0.3434, 0.7215, 0.9275], ["O", 0.8718, 0.9086, 0.966], ["O", 0.8541, 0.8798, 0.4914], ["O", 0.8799, 0.3148, 0.4884], ["O", 0.3726, 0.8883, 0.4789], ["O", 0.9814, 0.6492, 0.8512], ["Al", 0.1059, 0.3676, 0.5617], ["Al", 0.9248, 0.1779, 0.7578], ["Al", 0.0597, 0.1593, 0.9479], ["O", 0.0429, 0.3242, 0.7034], ["Al", 0.1208, 0.8685, 0.8141], ["O", 0.8352, 0.1846, 0.7161], ["Al", 0.0395, 0.2981, 0.8742], ["O", 0.5578, 0.1231, 0.8665], ["Al", 0.3375, 0.797, 0.8816], ["Al", 0.3652, 0.4548, 0.7089], ["O", 0.5062, 0.338, 0.844], ["Al", 0.2107, 0.7745, 0.7329], ["O", 0.5721, 0.1693, 0.5789], ["Al", 0.7311, 0.8529, 0.599], ["O", 0.9958, 0.8406, 0.7916], ["O", 0.6499, 0.4167, 0.6067], ["Al", 0.5426, 0.6626, 0.7425], ["O", 0.3386, 0.1304, 0.5655], ["Al", 0.1274, 0.9383, 0.8933], ["Al", 0.324, 0.1072, 0.6789], ["O", 0.3596, 0.7241, 0.6237], ["O", 0.1285, 0.1411, 0.995], ["O", 0.2737, 0.9023, 0.561], ["O", 0.851, 0.5638, 0.5863], ["Al", 0.4886, 0.9198, 0.9439], ["O", 0.9375, 0.2217, 0.9665], ["O", 0.5883, 0.8133, 0.9472], ["O", 0.1498, 0.8276, 0.6194], ["O", 0.5649, 0.1945, 0.7126], ["Al", 0.7857, 0.354, 0.7959], ["Al", 0.972, 0.5202, 0.8307], ["O", 0.8636, 0.8166, 0.5789], ["Al", 0.9933, 0.5057, 0.9278], ["O", 0.6644, 0.6254, 0.9704], ["Al", 0.2691, 0.2391, 0.8517], ["Al", 0.3728, 0.6477, 0.5775], ["O", 0.6407, 0.1112, 0.4931], ["O", 0.6487, 0.7315, 0.5892], ["O", 0.7413, 0.2284, 0.8299]]}, "definitions": "The barrier for holes is the channel's valence edge less the insulator's, and that for electrons is the insulator's conduction edge less the channel's. By our own rule, the glass's valence edge passes over one filled level for every 20 anions, which in oxides usually puts it 0.2 to 0.7 eV under the highest, and with nitrogen can put it further. Its conduction edge passes over up to as many empty levels that are spread over fewer than ten atoms.", "run_times": ["r²SCAN and HSE06 on the channel's crystal in our DFT code (8 atoms): 118 s on 16 vCPUs (AMD EPYC).", "melt, quench and vibrations of the glass with PET-MAD, 6 runs (125 atoms): 1,840 to 2,189 s each on 4 vCPUs (Intel Xeon).", "r²SCAN relaxation of the glass in our DFT code, 6 runs (125 atoms): 111 to 282 s each on 16 vCPUs (AMD EPYC, Intel Xeon).", "levels of the glass in our DFT code, once with HSE06 and twice with dielectric-dependent PBE0, 6 runs (125 atoms): 141 to 354 s each on 16 vCPUs (AMD EPYC, Intel Xeon).", "melt and quench of the insulator on the channel with PET-MAD, 10 runs (275 atoms): 788 to 2,687 s each on 16 vCPUs (AMD EPYC, Intel Xeon).", "r²SCAN relaxation of the stack in our DFT code, 10 runs (275 atoms): 160 to 617 s each on 16 vCPUs (AMD EPYC, Intel Xeon)."]}